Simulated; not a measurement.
{"formula": "Rb6Ge2O7", "space_group": "P2_1/c", "property": "band gap under pressure", "method": {"name": "r²SCAN, from cells of slightly less and more volume with the shape and atoms relaxed, at 0 K", "program": "dft", "known_error": "In our tests of r²SCAN on nine mostly stiff crystals without moments, the gap's dE/d ln V was on average 1.0 eV from the measured one and its dE/dP 7 meV per GPa, though a soft crystal's error per GPa can be many times that."}, "notes": ["The remaining notes are on the crystal's structure and ground state.", "The gap in r²SCAN is typically 20 to 30% too narrow, by our tests."], "structure": {"cell": {"a": 6.833, "b": 9.439, "c": 11.531, "beta": 124.71}, "sites": [["Rb", "4e", 0.1019, 0.2155, 0.2207], ["Rb", "4e", 0.2932, 0.5257, 0.0453], ["Rb", "4e", 0.465, 0.1475, 0.0829], ["Ge", "4e", 0.1773, 0.638, 0.6285], ["O", "2a", 0, 0, 0], ["O", "4e", 0.0076, 0.2123, 0.4351], ["O", "4e", 0.2409, 0.5829, 0.7914], ["O", "4e", 0.4338, 0.6599, 0.6299]], "relaxed_in": "r²SCAN", "starting_structure": "a calculated one from the Materials Project"}, "values": {"gap_slope_with_pressure_meV_per_GPa": 107, "gap_slope_with_log_volume_eV": -3.99, "least_direct_gap_slope_with_log_volume_eV": -3.99, "hydrostatic_bulk_modulus_GPa": 37.3}, "ground_state": {"method": "r²SCAN", "program": "dft", "energy_above_hull_meV_per_atom": 0, "band_gap_eV": 3.61, "magnetic_order": "none"}, "notes_on_the_results": {"notes": ["With 2% less and more volume (steps of 0.02 in ln V), and the shape and atoms relaxed, the pressure changes by +0.79 and −0.71 GPa, which is a bulk modulus of 37.3 GPa. Each 1% of volume changes a by 0.36%, b by 0.23% and c by 0.41%, and the angles too.", "The r²SCAN gap changes by +80 meV when squeezed and by −80 meV when stretched, so dE/d ln V is −3.99 eV and dE/dP is 106.8 meV per GPa.", "The gap stays direct, so the least direct gap has nearly the same slope."]}, "run_times": {"this_property": ["r²SCAN relaxation in a fixed cell, 7 runs (30 atoms, 72 k-points): from 14 s (2 steps) to 43 s (4 steps) on 16 vCPUs (AMD EPYC), summing to 3.6 min.", "r²SCAN single point with band energies, 3 runs (30 atoms, 16 k-points, bands at 56 k-points): 19 to 21 s each on 16 vCPUs (AMD EPYC), summing to 61 s.", "Together these used 74 vCPU-minutes."]}}